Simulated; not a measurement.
{"formula": "Zn2P2O7", "space_group": "C2/m", "property": "vacancy", "of": {"defect": "P vacancy", "charge": 0}, "method": {"name": "r²SCAN supercell, relaxed in a fixed cell", "program": "dft", "known_error": "In 25 pure metals the vacancy's energy was 0.3 eV from the measured one on average and up to 1.1 eV off, and five vacancies other than O's in compounds with a gap were 0.2 to 1.1 eV too low; no alloy or metallic compound was checked, and of magnetic compounds only two oxides, whose O vacancies were 0.3 and 0.9 eV too high."}, "notes": ["Only the neutral defect was calculated, though in a crystal with a gap a charged one may cost less.", "The remaining notes are on the crystal's structure and ground state.", "A real form can lie above another if it is made at high pressure or temperature. DFT can also misrank two forms, as r²SCAN puts rutile above anatase, and hcp Co above bcc.", "The gap in r²SCAN is typically 20 to 30% too narrow, by our tests."], "structure": {"cell": {"a": 6.564, "b": 8.264, "c": 4.512, "beta": 104.86}, "sites": [["Zn", "4g", 0, 0.3094, 0], ["P", "4i", 0.2157, 0, 0.4071], ["O", "2c", 0, 0, 0.5], ["O", "4i", 0.382, 0, 0.7136], ["O", "8j", 0.2224, 0.153, 0.222]], "relaxed_in": "r²SCAN", "starting_structure": "a calculated one from the Materials Project"}, "values": {"formation_energy_with_its_atom_put_in_its_element_eV": null, "element_as": null, "change_of_net_moment_muB": null}, "ground_state": {"method": "r²SCAN", "program": "dft", "energy_above_hull_meV_per_atom": 10, "magnetic_order": "none"}, "notes_on_the_results": {"notes": ["Its energy isn't settled. Of the 52 atoms over 5.0 Å away, it moves 3 by more than the 0.5 Å that is allowed. The largest such move is O's 0.80 Å, so the supercell may be too small for it, or the crystal unstable. In a supercell of 99 atoms that repeats every 10.6 Å, the calculation gave 11.48 eV for the vacancy, against black P (space group Cmce; measured enthalpies usually start from red P or else from white P, which lies higher). The vacancy is set against the supercell relaxed without it, which lies 0.12 eV under the undistorted crystal. The cell's net moment changed by 1.00 μB. A lone vacancy's energy in this crystal may be very different, so nothing here counts as a value. A learned potential (PET-OMat) gave DFT its first guess. Nine further starting structures for DFT had a new bond or two between the vacancy's anions, or one anion moved into the empty site. One of the first kind gave the lowest form. Its lead over the other forms may include the crystal's own gain.", "The remaining notes are on the crystal's structure and ground state.", "The crystal lies 10 meV per atom above another structure of this formula, one from the Materials Project in space group Pbcm.", "Another structure of this formula, a measured one (COD 2310787) in space group C2/c, lies 7 meV per atom below the crystal."]}, "run_times": {"this_property": ["The learned potential PET-OMat, relaxations of a supercell with a vacancy (98 atoms, 1 defect position): 5.0 min on 16 vCPUs (AMD EPYC).", "r²SCAN relaxation in a fixed cell, 23 runs (8 k-points): from 47 s (98 atoms, 8 steps) to 3.5 min (98 atoms, spin-polarised, 15 steps) on 16 vCPUs (AMD EPYC), summing to 37 min.", "r²SCAN single point, 25 runs: from 26 s (98 atoms, 8 k-points, spin-polarised) to 89 s (98 atoms, 18 k-points, spin-polarised) on 16 vCPUs (AMD EPYC), summing to 19 min.", "r²SCAN single point, 2 runs (11 atoms): 11 s (72 k-points) and 18 s (162 k-points) on 4 vCPUs (AMD EPYC).", "Together these used 16 vCPU-hours.", "Its runs, timed or not, include those on the perfect crystal, but not any shared ones behind its element's energy."]}}